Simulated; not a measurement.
{"material": "amorphous Sr₀.₉Nb₀.₁O₁.₁₅ on GaP", "family": "amorphous insulators on silicon, germanium and other cubic channels", "design": {"channel": "GaP", "host": "Sr", "guest": "Nb", "share": 0.1, "nitrogen": 0}, "what": "one periodic stack of amorphous Sr₀.₉Nb₀.₁O₁.₁₅ and GaP(001), with two interfaces", "formula": "Ga48Nb6Sr49O76P40", "method": "A stack is periodic, with two abrupt interfaces on GaP(001), and has no native oxide, interlayer, hydrogen or fixed charge. Both of the channel's faces end in Ga. The insulator has just enough extra anions to take the electrons of the faces' cut bonds. The insulator was melted and quenched between the faces by the learned potential PET-MAD, with every mass set to 25 u, under restraints that keep the channel whole, its back bonds free of anions, the anions apart and the film unpolarised. Then r²SCAN relaxed it for up to about eight steps at one k-point, with the channel's inner planes held, and lined up the two sides by the potentials at their atoms. The insulator's edges are medians over 6 cells of the glass alone, which PET-MAD quenched and r²SCAN relaxed. They are from PBE0 with 1/ε∞ of exact exchange, in one snapshot of PET-MAD's zero-point and 300 K vibrations. The channel's edges are HSE06's at r²SCAN's lattice, with the valence edge raised as spin–orbit coupling raises r²SCAN's. The code is our DFT code, but for the channel's lattice and spin–orbit shift and the glass's ε∞, which are VASP's.", "check_against_measurements": {"summary": "This method failed its check, against internal photoemission from one group on 12 channels and photoemission from seven groups on silicon. Between channels, a change in the insulator's conduction edge over the channel's valence edge was 0.68 eV off (root mean square), where 0.5 was allowed and predicting no change gives 0.70. A change of insulator was 0.69 eV off for electrons, against 0.64, and 0.87 for holes, against 0.92. Without silica, both were about twice as far off as predicting no change. Against internal photoemission, the conduction edges of insulators other than silica lay 0.5 eV too low on silicon, on average, and 0.5 eV too high on germanium. Barriers for holes were 0.7 eV too high on average, and Al₂O₃'s and HfO₂'s on silicon 0.9 to 2.3 eV too high. Nine of the alloy channels weren't compared, SiGe among them. The channel's gap, which the barrier for electrons subtracts, is unchecked, as are the density, the permittivity and the bonds.", "properties": {}}, "caveats": ["The potential feels no long-range field, and it sets where the ions near the interface end up, and so the interface's dipole. Melting eight pairs again in r²SCAN moved their mean barriers by up to 0.7 eV, and the standard errors leave that out.", "A stack has a gap if r²SCAN gives it over 0.3 eV at its one k-point. The others are averaged in, and the mean is unsound if they are the majority.", "By our own rule, a cell is partly crystallised if its cations' strongest Bragg peak is over half a perfect crystal's. Glassy ones have 0.15 to 0.4 of it, and some lie between.", "The hybrid's gaps of these glasses can miss those of real films by about 2 eV either way. Silica's is 9.9 eV against a measured 8.9 (Afanas'ev and Stesmans, 2000)."], "this_stack": {"electron_barrier_ev": 0.491, "hole_barrier_ev": 1.676, "r2scan_gap_at_one_k_point_ev": 2.258}, "mean_of_all_stacks": {"electron_barrier_ev": 0.471, "hole_barrier_ev": 1.696, "percent_with_a_gap": 100.0}, "partly_crystallised": false, "strongest_bragg_peak_of_the_cations": 0.226, "mean_atom_of_the_channel_faces": {"bonds_to_insulator_anions": 2.0, "bonds_to_insulator_cations": 0.0, "bonds_along_the_face": 0.0, "share_with_under_four_bonds": 0.0}, "largest_force_left_ev_angstrom": 0.1, "quench_ps": 13.8, "structure_from_learned_potential": {"lattice_angstrom": [[10.9, 0.0, 0.0], [0.0, 10.9, 0.0], [0.0, 0.0, 37.509]], "sites_fractional": [["Ga", 0.95, 0.9593, 0.3681], ["Ga", 0.2896, 0.2788, 0.3623], ["Ga", 0.01, 0.5087, 0.3644], ["Ga", 0.2323, 0.7392, 0.3628], ["Ga", 0.5142, 0.0077, 0.362], ["Ga", 0.7214, 0.2419, 0.3682], ["Ga", 0.5146, 0.51, 0.3553], ["Ga", 0.7375, 0.7333, 0.3597], ["P", 0.1284, 0.3727, 0.3284], ["P", 0.3747, 0.1222, 0.3275], ["P", 0.1132, 0.8775, 0.3294], ["P", 0.3734, 0.6343, 0.3258], ["P", 0.6316, 0.3708, 0.3248], ["P", 0.8686, 0.1244, 0.3329], ["P", 0.6259, 0.8747, 0.3253], ["P", 0.8749, 0.6156, 0.3267], ["Ga", 0.9997, 0.2464, 0.2927], ["Ga", 0.2443, 0.999, 0.2917], ["Ga", 0.9988, 0.7477, 0.2911], ["Ga", 0.249, 0.5012, 0.2908], ["Ga", 0.4996, 0.2481, 0.2903], ["Ga", 0.7515, 0.0023, 0.291], ["Ga", 0.5001, 0.7538, 0.2896], ["Ga", 0.7521, 0.4978, 0.2895], ["P", 0.125, 0.125, 0.2543], ["P", 0.375, 0.375, 0.2543], ["P", 0.125, 0.625, 0.2543], ["P", 0.375, 0.875, 0.2543], ["P", 0.625, 0.125, 0.2543], ["P", 0.875, 0.375, 0.2543], ["P", 0.625, 0.625, 0.2543], ["P", 0.875, 0.875, 0.2543], ["Ga", 0.0, 0.0, 0.2179], ["Ga", 0.25, 0.25, 0.2179], ["Ga", 0.0, 0.5, 0.2179], ["Ga", 0.25, 0.75, 0.2179], ["Ga", 0.5, 0.0, 0.2179], ["Ga", 0.75, 0.25, 0.2179], ["Ga", 0.5, 0.5, 0.2179], ["Ga", 0.75, 0.75, 0.2179], ["P", 0.125, 0.375, 0.1816], ["P", 0.375, 0.125, 0.1816], ["P", 0.125, 0.875, 0.1816], ["P", 0.375, 0.625, 0.1816], ["P", 0.625, 0.375, 0.1816], ["P", 0.875, 0.125, 0.1816], ["P", 0.625, 0.875, 0.1816], ["P", 0.875, 0.625, 0.1816], ["Ga", 0.0, 0.25, 0.1453], ["Ga", 0.25, 0.0, 0.1453], ["Ga", 0.0, 0.75, 0.1453], ["Ga", 0.25, 0.5, 0.1453], ["Ga", 0.5, 0.25, 0.1453], ["Ga", 0.75, 0.0, 0.1453], ["Ga", 0.5, 0.75, 0.1453], ["Ga", 0.75, 0.5, 0.1453], ["P", 0.125, 0.125, 0.109], ["P", 0.375, 0.375, 0.109], ["P", 0.125, 0.625, 0.109], ["P", 0.375, 0.875, 0.109], ["P", 0.625, 0.125, 0.109], ["P", 0.875, 0.375, 0.109], ["P", 0.625, 0.625, 0.109], ["P", 0.875, 0.875, 0.109], ["Ga", 0.9981, 0.0023, 0.0728], ["Ga", 0.2518, 0.2501, 0.0726], ["Ga", 0.0023, 0.5019, 0.0738], ["Ga", 0.2518, 0.755, 0.0714], ["Ga", 0.4995, 0.9978, 0.0709], ["Ga", 0.7502, 0.2477, 0.074], ["Ga", 0.4976, 0.503, 0.0722], ["Ga", 0.753, 0.7496, 0.0723], ["P", 0.1288, 0.3834, 0.038], ["P", 0.3781, 0.1317, 0.0336], ["P", 0.1302, 0.8897, 0.036], ["P", 0.3793, 0.6336, 0.0334], ["P", 0.6298, 0.3739, 0.0387], ["P", 0.8712, 0.1284, 0.0362], ["P", 0.6277, 0.8691, 0.0344], ["P", 0.8914, 0.6311, 0.0361], ["Ga", 0.9965, 0.2651, 0.0044], ["Ga", 0.2219, 0.044, 0.998], ["Ga", 0.0012, 0.7768, 0.9993], ["Ga", 0.2602, 0.4957, 0.0001], ["Ga", 0.4929, 0.2775, 0.9999], ["Ga", 0.7668, 0.9845, 0.0002], ["Ga", 0.5429, 0.7116, 0.9964], ["Ga", 0.7672, 0.4915, 0.0067], ["O", 0.4289, 0.5034, 0.4512], ["Sr", 0.3956, 0.4116, 0.7607], ["Sr", 0.4738, 0.7148, 0.421], ["Sr", 0.8185, 0.5711, 0.5645], ["Sr", 0.1465, 0.8381, 0.8382], ["O", 0.9618, 0.0781, 0.5495], ["O", 0.4251, 0.4139, 0.6337], ["O", 0.5805, 0.5401, 0.5722], ["Sr", 0.0478, 0.7676, 0.6348], ["O", 0.5909, 0.4246, 0.7338], ["O", 0.7936, 0.4515, 0.8042], ["O", 0.9722, 0.0099, 0.6262], ["Sr", 0.3513, 0.0989, 0.7852], ["O", 0.305, 0.761, 0.876], ["Sr", 0.8526, 0.0534, 0.6867], ["O", 0.0205, 0.9999, 0.4115], ["O", 0.1839, 0.8097, 0.7708], ["Sr", 0.2818, 0.7473, 0.9392], ["Sr", 0.8422, 0.4366, 0.4565], ["O", 0.0345, 0.2781, 0.8292], ["O", 0.7394, 0.9075, 0.6585], ["O", 0.9498, 0.6692, 0.7504], ["O", 0.7991, 0.562, 0.9029], ["O", 0.8826, 0.8797, 0.9819], ["Sr", 0.3329, 0.6195, 0.6646], ["Sr", 0.5174, 0.2637, 0.6878], ["O", 0.0462, 0.615, 0.8398], ["Sr", 0.0359, 0.9858, 0.9376], ["O", 0.0552, 0.7474, 0.9537], ["O", 0.1364, 0.7587, 0.6944], ["O", 0.1775, 0.1746, 0.5848], ["Sr", 0.5391, 0.9353, 0.6823], ["O", 0.9715, 0.2578, 0.4751], ["O", 0.3883, 0.3987, 0.9856], ["O", 0.4721, 0.9303, 0.4031], ["Sr", 0.8258, 0.6796, 0.8461], ["O", 0.603, 0.133, 0.3836], ["O", 0.6055, 0.7648, 0.7271], ["Sr", 0.1894, 0.6502, 0.5545], ["Sr", 0.6394, 0.1166, 0.5259], ["O", 0.7631, 0.9596, 0.4931], ["Sr", 0.393, 0.9216, 0.5038], ["O", 0.1241, 0.6217, 0.3787], ["O", 0.9191, 0.7733, 0.4801], ["Nb", 0.0607, 0.7938, 0.7374], ["O", 0.6758, 0.3057, 0.8846], ["Sr", 0.4006, 0.1081, 0.5959], ["O", 0.2349, 0.1971, 0.8833], ["Sr", 0.2396, 0.4762, 0.4205], ["O", 0.0316, 0.9869, 0.8738], ["Sr", 0.7868, 0.9044, 0.5981], ["Sr", 0.7668, 0.049, 0.8662], ["O", 0.4977, 0.7462, 0.644], ["Sr", 0.286, 0.3264, 0.9334], ["O", 0.2429, 0.4686, 0.7112], ["Sr", 0.992, 0.1195, 0.7794], ["O", 0.5988, 0.7852, 0.4711], ["O", 0.5275, 0.1241, 0.4732], ["Sr", 0.5641, 0.4871, 0.8326], ["Sr", 0.7383, 0.777, 0.9352], ["O", 0.5386, 0.2402, 0.9542], ["O", 0.9564, 0.201, 0.8967], ["Sr", 0.6944, 0.6967, 0.6658], ["O", 0.0236, 0.4674, 0.5585], ["Sr", 0.516, 0.8414, 0.8555], ["Sr", 0.7164, 0.5951, 0.7564], ["Sr", 0.4943, 0.0112, 0.9444], ["O", 0.7453, 0.5906, 0.4974], ["Nb", 0.7542, 0.778, 0.4972], ["O", 0.2627, 0.9699, 0.9563], ["O", 0.9938, 0.4575, 0.4111], ["Sr", 0.5116, 0.7684, 0.5799], ["Sr", 0.0332, 0.7673, 0.4254], ["O", 0.7312, 0.7759, 0.5468], ["Nb", 0.0689, 0.0404, 0.5861], ["O", 0.1927, 0.6179, 0.6177], ["O", 0.1409, 0.8886, 0.5799], ["O", 0.8429, 0.8359, 0.3868], ["O", 0.8791, 0.3793, 0.9803], ["Sr", 0.0009, 0.2307, 0.4127], ["Sr", 0.0109, 0.4822, 0.7888], ["O", 0.473, 0.1043, 0.6511], ["O", 0.4768, 0.9338, 0.7951], ["Sr", 0.4751, 0.2237, 0.867], ["Sr", 0.4315, 0.74, 0.772], ["O", 0.7557, 0.2994, 0.4128], ["Sr", 0.6857, 0.2601, 0.7737], ["O", 0.7166, 0.0225, 0.955], ["O", 0.1966, 0.5187, 0.9548], ["O", 0.403, 0.4009, 0.3785], ["O", 0.3049, 0.2209, 0.727], ["O", 0.0433, 0.304, 0.7427], ["O", 0.1037, 0.161, 0.9789], ["Sr", 0.6795, 0.9345, 0.769], ["Nb", 0.0905, 0.1519, 0.8614], ["Sr", 0.7614, 0.2264, 0.9399], ["O", 0.6293, 0.6881, 0.8099], ["O", 0.16, 0.0651, 0.8187], ["O", 0.9736, 0.9441, 0.7339], ["O", 0.7956, 0.0858, 0.8033], ["Nb", 0.171, 0.3144, 0.7095], ["O", 0.849, 0.7003, 0.6159], ["Sr", 0.2606, 0.0088, 0.4198], ["O", 0.668, 0.1077, 0.7214], ["Sr", 0.154, 0.4036, 0.6105], ["Sr", 0.6531, 0.997, 0.4366], ["O", 0.2599, 0.7798, 0.4098], ["Sr", 0.5118, 0.5785, 0.5048], ["Sr", 0.8633, 0.3779, 0.8627], ["O", 0.1993, 0.9698, 0.4781], ["O", 0.534, 0.271, 0.5699], ["O", 0.7391, 0.8404, 0.8767], ["O", 0.5154, 0.9781, 0.558], ["Sr", 0.5111, 0.2948, 0.4312], ["O", 0.3752, 0.559, 0.8046], ["O", 0.5086, 0.7753, 0.9524], ["Sr", 0.5892, 0.4667, 0.9262], ["O", 0.3768, 0.7223, 0.5316], ["O", 0.1149, 0.2818, 0.6648], ["Nb", 0.4681, 0.4184, 0.5853], ["O", 0.4173, 0.4383, 0.889], ["Sr", 0.9816, 0.5457, 0.9411], ["Sr", 0.9863, 0.0092, 0.4853], ["O", 0.4853, 0.2706, 0.8033], ["Sr", 0.2602, 0.5556, 0.8571], ["O", 0.6635, 0.5953, 0.98], ["O", 0.3219, 0.4397, 0.5607], ["O", 0.2336, 0.2428, 0.4076], ["O", 0.542, 0.0314, 0.8845], ["Sr", 0.0798, 0.2902, 0.5281], ["O", 0.6202, 0.6239, 0.3799]]}, "structure_after_r2scan": {"lattice_angstrom": [[10.9, 0.0, 0.0], [0.0, 10.9, 0.0], [0.0, 0.0, 37.509]], "sites_fractional": [["Ga", 0.948, 0.9579, 0.3683], ["Ga", 0.2874, 0.2767, 0.3627], ["Ga", 0.0084, 0.5042, 0.3645], ["Ga", 0.2293, 0.7389, 0.3636], ["Ga", 0.5099, 0.0067, 0.363], ["Ga", 0.7195, 0.2382, 0.3682], ["Ga", 0.5119, 0.5083, 0.3558], ["Ga", 0.7334, 0.7316, 0.3594], ["P", 0.1272, 0.3704, 0.3282], ["P", 0.3733, 0.1213, 0.3275], ["P", 0.1112, 0.8767, 0.3295], ["P", 0.3717, 0.6343, 0.3261], ["P", 0.6301, 0.3696, 0.325], ["P", 0.867, 0.1226, 0.3327], ["P", 0.6226, 0.8747, 0.3256], ["P", 0.8731, 0.6138, 0.3269], ["Ga", 0.9985, 0.2449, 0.2926], ["Ga", 0.2432, 0.9979, 0.2917], ["Ga", 0.9976, 0.7462, 0.2913], ["Ga", 0.2479, 0.5005, 0.2911], ["Ga", 0.4984, 0.247, 0.2904], ["Ga", 0.7498, 0.0008, 0.2912], ["Ga", 0.4988, 0.7525, 0.2897], ["Ga", 0.7504, 0.4963, 0.2895], ["P", 0.125, 0.125, 0.2543], ["P", 0.375, 0.375, 0.2543], ["P", 0.125, 0.625, 0.2543], ["P", 0.375, 0.875, 0.2543], ["P", 0.625, 0.125, 0.2543], ["P", 0.875, 0.375, 0.2543], ["P", 0.625, 0.625, 0.2543], ["P", 0.875, 0.875, 0.2543], ["Ga", 0.0, 0.0, 0.2179], ["Ga", 0.25, 0.25, 0.2179], ["Ga", 0.0, 0.5, 0.2179], ["Ga", 0.25, 0.75, 0.2179], ["Ga", 0.5, 0.0, 0.2179], ["Ga", 0.75, 0.25, 0.2179], ["Ga", 0.5, 0.5, 0.2179], ["Ga", 0.75, 0.75, 0.2179], ["P", 0.125, 0.375, 0.1816], ["P", 0.375, 0.125, 0.1816], ["P", 0.125, 0.875, 0.1816], ["P", 0.375, 0.625, 0.1816], ["P", 0.625, 0.375, 0.1816], ["P", 0.875, 0.125, 0.1816], ["P", 0.625, 0.875, 0.1816], ["P", 0.875, 0.625, 0.1816], ["Ga", 0.0, 0.25, 0.1453], ["Ga", 0.25, 0.0, 0.1453], ["Ga", 0.0, 0.75, 0.1453], ["Ga", 0.25, 0.5, 0.1453], ["Ga", 0.5, 0.25, 0.1453], ["Ga", 0.75, 0.0, 0.1453], ["Ga", 0.5, 0.75, 0.1453], ["Ga", 0.75, 0.5, 0.1453], ["P", 0.125, 0.125, 0.109], ["P", 0.375, 0.375, 0.109], ["P", 0.125, 0.625, 0.109], ["P", 0.375, 0.875, 0.109], ["P", 0.625, 0.125, 0.109], ["P", 0.875, 0.375, 0.109], ["P", 0.625, 0.625, 0.109], ["P", 0.875, 0.875, 0.109], ["Ga", 0.998, 0.0016, 0.0723], ["Ga", 0.2513, 0.2498, 0.0726], ["Ga", 0.003, 0.501, 0.0738], ["Ga", 0.2517, 0.7548, 0.0712], ["Ga", 0.4996, 0.9969, 0.0708], ["Ga", 0.7504, 0.247, 0.0736], ["Ga", 0.4981, 0.5018, 0.0719], ["Ga", 0.7528, 0.7492, 0.0721], ["P", 0.129, 0.3818, 0.0377], ["P", 0.3759, 0.1298, 0.0339], ["P", 0.1285, 0.8868, 0.0354], ["P", 0.3773, 0.6307, 0.0334], ["P", 0.6299, 0.3727, 0.0382], ["P", 0.8702, 0.1264, 0.0353], ["P", 0.6254, 0.8668, 0.0343], ["P", 0.8896, 0.6286, 0.0364], ["Ga", 0.9957, 0.2655, 0.0034], ["Ga", 0.2198, 0.042, 0.9977], ["Ga", 0.9988, 0.7692, 0.9989], ["Ga", 0.2608, 0.4918, 0.9988], ["Ga", 0.4907, 0.2744, 0.0], ["Ga", 0.7654, 0.9791, 0.9992], ["Ga", 0.5408, 0.7067, 0.9964], ["Ga", 0.769, 0.4894, 0.0054], ["O", 0.424, 0.4992, 0.4515], ["Sr", 0.3843, 0.3923, 0.762], ["Sr", 0.468, 0.7121, 0.4213], ["Sr", 0.8164, 0.5616, 0.5642], ["Sr", 0.1387, 0.8273, 0.84], ["O", 0.9496, 0.0586, 0.551], ["O", 0.431, 0.406, 0.6361], ["O", 0.5802, 0.5325, 0.5734], ["Sr", 0.0422, 0.7526, 0.6364], ["O", 0.5792, 0.4052, 0.7353], ["O", 0.7818, 0.4352, 0.805], ["O", 0.9683, 0.9954, 0.6273], ["Sr", 0.3425, 0.0821, 0.7861], ["O", 0.2982, 0.7464, 0.8758], ["Sr", 0.8384, 0.0346, 0.6874], ["O", 0.0165, 0.9953, 0.4121], ["O", 0.1652, 0.7934, 0.7734], ["Sr", 0.278, 0.7421, 0.9393], ["Sr", 0.8393, 0.4307, 0.4575], ["O", 0.0179, 0.2578, 0.8286], ["O", 0.7213, 0.8973, 0.6568], ["O", 0.937, 0.6484, 0.754], ["O", 0.7832, 0.5535, 0.9031], ["O", 0.88, 0.8722, 0.982], ["Sr", 0.3253, 0.6007, 0.6663], ["Sr", 0.5066, 0.2464, 0.6889], ["O", 0.0289, 0.5764, 0.8468], ["Sr", 0.0291, 0.9822, 0.9386], ["O", 0.0517, 0.7399, 0.9532], ["O", 0.1217, 0.7369, 0.6968], ["O", 0.1696, 0.1576, 0.584], ["Sr", 0.522, 0.9205, 0.6825], ["O", 0.9619, 0.2472, 0.4758], ["O", 0.3917, 0.3985, 0.9841], ["O", 0.466, 0.9303, 0.4042], ["Sr", 0.8132, 0.6633, 0.8456], ["O", 0.6003, 0.1313, 0.3841], ["O", 0.5948, 0.746, 0.7264], ["Sr", 0.1869, 0.6368, 0.5566], ["Sr", 0.642, 0.1093, 0.5275], ["O", 0.7586, 0.9502, 0.4934], ["Sr", 0.3912, 0.9178, 0.505], ["O", 0.124, 0.6168, 0.3777], ["O", 0.9116, 0.7632, 0.4782], ["Nb", 0.0449, 0.7729, 0.7394], ["O", 0.6688, 0.2919, 0.8848], ["Sr", 0.3948, 0.1005, 0.5959], ["O", 0.2246, 0.1921, 0.8828], ["Sr", 0.2364, 0.4733, 0.4205], ["O", 0.0264, 0.9747, 0.8753], ["Sr", 0.7835, 0.8936, 0.5977], ["Sr", 0.7551, 0.0385, 0.8667], ["O", 0.4834, 0.7321, 0.6441], ["Sr", 0.277, 0.3102, 0.935], ["O", 0.229, 0.4535, 0.7141], ["Sr", 0.9833, 0.0987, 0.7797], ["O", 0.5926, 0.7783, 0.4715], ["O", 0.5323, 0.1246, 0.4744], ["Sr", 0.555, 0.4689, 0.8335], ["Sr", 0.7335, 0.7673, 0.9345], ["O", 0.5358, 0.2297, 0.9549], ["O", 0.9508, 0.19, 0.8976], ["Sr", 0.6823, 0.6858, 0.6653], ["O", 0.0234, 0.4533, 0.5572], ["Sr", 0.5081, 0.828, 0.8554], ["Sr", 0.706, 0.5756, 0.7566], ["Sr", 0.4924, 0.0028, 0.945], ["O", 0.7377, 0.5826, 0.4976], ["Nb", 0.7485, 0.7695, 0.4969], ["O", 0.2602, 0.9677, 0.956], ["O", 0.9915, 0.4579, 0.4118], ["Sr", 0.5068, 0.7598, 0.5808], ["Sr", 0.0198, 0.7549, 0.4227], ["O", 0.7281, 0.7664, 0.5466], ["Nb", 0.0617, 0.023, 0.5865], ["O", 0.1848, 0.6006, 0.6193], ["O", 0.1308, 0.87, 0.5803], ["O", 0.839, 0.8349, 0.3862], ["O", 0.8805, 0.3792, 0.979], ["Sr", 0.9957, 0.2271, 0.4133], ["Sr", 0.0008, 0.4596, 0.7907], ["O", 0.4491, 0.0894, 0.6527], ["O", 0.4672, 0.9153, 0.7947], ["Sr", 0.4656, 0.211, 0.8681], ["Sr", 0.4239, 0.7192, 0.7727], ["O", 0.7583, 0.2949, 0.4125], ["Sr", 0.6771, 0.2421, 0.7743], ["O", 0.7174, 0.0151, 0.9536], ["O", 0.1946, 0.5112, 0.9538], ["O", 0.4005, 0.399, 0.3786], ["O", 0.2894, 0.2049, 0.7286], ["O", 0.0265, 0.2853, 0.7428], ["O", 0.1052, 0.1621, 0.9783], ["Sr", 0.67, 0.9158, 0.7685], ["Nb", 0.081, 0.1395, 0.8617], ["Sr", 0.7595, 0.2212, 0.9402], ["O", 0.6171, 0.6706, 0.8095], ["O", 0.1524, 0.0501, 0.8196], ["O", 0.953, 0.9196, 0.7349], ["O", 0.7858, 0.0666, 0.8031], ["Nb", 0.1574, 0.2999, 0.7107], ["O", 0.8431, 0.6887, 0.6162], ["Sr", 0.2535, 0.0077, 0.4218], ["O", 0.6538, 0.09, 0.7213], ["Sr", 0.1478, 0.3874, 0.6102], ["Sr", 0.6504, 0.9945, 0.4375], ["O", 0.2523, 0.7771, 0.4111], ["Sr", 0.5065, 0.5714, 0.5055], ["Sr", 0.8563, 0.3687, 0.8635], ["O", 0.1996, 0.9902, 0.482], ["O", 0.5403, 0.2615, 0.5736], ["O", 0.731, 0.8281, 0.8754], ["O", 0.5138, 0.9702, 0.5588], ["Sr", 0.5074, 0.2906, 0.4317], ["O", 0.3637, 0.5393, 0.8058], ["O", 0.5038, 0.769, 0.9525], ["Sr", 0.5785, 0.456, 0.9277], ["O", 0.3716, 0.716, 0.5322], ["O", 0.1071, 0.273, 0.6651], ["Nb", 0.4718, 0.4088, 0.5878], ["O", 0.4105, 0.4234, 0.8897], ["Sr", 0.9831, 0.5428, 0.9347], ["Sr", 0.9815, 0.9998, 0.4854], ["O", 0.4774, 0.2533, 0.8043], ["Sr", 0.2522, 0.5386, 0.8591], ["O", 0.6612, 0.5922, 0.9799], ["O", 0.3252, 0.427, 0.5633], ["O", 0.2308, 0.2399, 0.4077], ["O", 0.5324, 0.0179, 0.8845], ["Sr", 0.08, 0.2719, 0.527], ["O", 0.6162, 0.6236, 0.3799]]}, "definitions": "The barrier for holes is the channel's valence edge less the insulator's, and that for electrons is the insulator's conduction edge less the channel's. By our own rule, the glass's valence edge passes over one filled level for every 20 anions, which in oxides usually puts it 0.2 to 0.7 eV under the highest, and with nitrogen can put it further. Its conduction edge passes over up to as many empty levels that are spread over fewer than ten atoms.", "run_times": ["r²SCAN and HSE06 on the channel's crystal in our DFT code (8 atoms): 15 s on 16 vCPUs (AMD EPYC).", "melt, quench and vibrations of the glass with PET-MAD, 6 runs (94 atoms): 1,739 to 2,631 s each on 4 vCPUs (AMD EPYC).", "r²SCAN relaxation of the glass in our DFT code, 6 runs (94 atoms): 145 to 549 s each on 16 vCPUs (AMD EPYC, Intel Xeon).", "levels of the glass in our DFT code, once with HSE06 and twice with dielectric-dependent PBE0, 6 runs (94 atoms): 224 to 423 s each on 16 vCPUs (AMD EPYC, Intel Xeon).", "melt and quench of the insulator on the channel with PET-MAD, 10 runs (219 atoms): 458 to 4,685 s each on 16 vCPUs (AMD EPYC, Intel Xeon).", "r²SCAN relaxation of the stack in our DFT code, 10 runs (219 atoms): 253 to 476 s each on 16 vCPUs (AMD EPYC, Intel Xeon)."]}